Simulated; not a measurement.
{"formula": "NaBrO3", "space_group": "P2_13", "property": "the electronic and static permittivities, Born charges and optical vibrations at Γ", "method": {"name": "the dielectric response, starting from the crystal as relaxed in PBE", "program": "our DFT code", "run_in": "PBE", "as_run": ["Our DFT code calculated the response to a field and the vibrations at Γ by perturbation theory in PBE, for the relaxed crystal."], "by_quantity": ["birefringence: PBE, of the electrons alone, at long wavelengths; in size", "refractive index: PBE, of the electrons alone, at long wavelengths"], "in_general": "Perturbation theory gives the electronic permittivity and, except in most magnets, the Born charges. Where it can't take the ground state's functional, another stands in. Harmonic vibrations give the ions' part. Against measurements, r²SCAN's electronic permittivity was typically 5% off (HSE06's 2%), at worst 31% high or 66% low, and the top frequency 3%. Across 120 crystals, r²SCAN's static permittivity was typically 4% off below 20, and 21% above. Our DFT code gives the electrons' response and force constants. A repeat uses VASP. Our own scripts take slopes where runs give only forces or Berry phases, impose symmetry and sum rules, find the modes, and apply Gonze and Lee's formulas."}, "notes": ["Our DFT code calculated the response to a field and the vibrations at Γ by perturbation theory in PBE, for the relaxed crystal."], "values": {"electronic_permittivity": 2.7, "static_permittivity": 6.4, "refractive_index": 1.643, "birefringence": 0, "lowest_optical_vibration_at_Γ_in_cm⁻¹": 64, "highest_vibration_at_Γ_without_the_longitudinal_shift_in_cm⁻¹": 783, "highest_vibration_at_Γ_with_the_longitudinal_shift_in_cm⁻¹": 801}, "structure": {"cell": {"a": 6.83}, "sites": [["Na", "4a", 0.0766, 0.0766, 0.0766], ["Br", "4a", 0.4072, 0.4072, 0.4072], ["O", "12b", 0.0072, 0.2121, 0.4013]], "relaxed_in": "PBE", "starting_structure": "a measured one from the Crystallography Open Database"}, "notes_on_the_results": {"notes": ["Electronic permittivity ε∞, with the ions held: 2.70. Well below the gap and above the vibrations, the mean gives a refractive index of 1.643.", "Born charges in e, as means over directions: Na +1.19, Br +2.45 (principal values +1.81, +2.77 and +2.77), O −1.21 (principal values −2.05, −0.82 and −0.78).", "Static permittivity, with the ions free and the cell held: 6.41. Of the 3.70 that the ions add to the mean, 0.88 comes from the vibration at 122 cm⁻¹ (kinetic energy 52% O and 46% Na), 0.79 from that at 141 cm⁻¹ (53% Na and 44% O) and 0.45 from that at 160 cm⁻¹ (64% Na, 23% O and 14% Br). The lowest vibration that adds 0.1 or more is at 72 cm⁻¹ (54% Br, 30% O and 17% Na), and adds 0.40. The polar vibrations' mean frequency, weighted by what each adds and taken over inverse squares, is 126 cm⁻¹.", "Optical vibrations at Γ, without the longitudinal shift, run from 64 to 783 cm⁻¹, and number 57. The lowest one's kinetic energy is 48% Br, 38% O and 14% Na, and the highest one's 85% O and 14% Br. With the field that a long polar wave brings, the highest frequency in any direction is 801 cm⁻¹, and that vibration's kinetic energy is 79% O and 20% Br."]}, "run_times": {"this_calculation": ["Our DFT code, PBE DFPT Γ-point phonons, permittivity and Born charges with their ground state (20 atoms, 32 k-points): 1.9 min on 16 vCPUs (AMD EPYC)."]}}